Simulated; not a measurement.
{"formula": "C13H14O3", "space_group": "P-1", "property": "relaxed structure and formation energy", "method": {"name": "r²SCAN+rVV10", "program": "dft", "known_error": "On molecular and organic crystals with hydrogen in our tests, none with a Hubbard U, it put 14 formation energies 0.1 eV per atom below their measured enthalpies, and made volumes 5% too small, on average. Its competing phases and elements may have used any of our builds. Put on one zero, their energies agreed within 0.13 meV per atom in nine of ten, but about one magnetic run in fifty ended in another state."}, "notes": ["The hull is built from a list of measured and predicted phases of these elements, in the same method. Most of those were relaxed by a learned potential and then loosely by DFT, which in a few left the potential's cell as it was.", "The formation energy leaves out zero-point energy, which matters with so much hydrogen.", "The cohesive energy is relative to free atoms, and not to free molecules.", "An organic compound can lie far above the hull and still keep, since its bonds change only over high barriers.", "The groups are judged by their atoms' distances, and leave out bonds to metals.", "A label such as C1 counts that element's sites, in the structure's order.", "The formation energy is relative to graphite, H₂ molecules and O₂ molecules.", "Our list of phases has no other structure of this formula, so none was compared.", "In a crystal of molecules, the gap in r²SCAN+rVV10 was typically 35 to 45% narrower than by G₀W₀ in our tests."], "values": {"formation_energy_eV_per_atom": -0.219, "energy_above_hull_meV_per_atom": 187, "cohesive_energy_eV_per_atom": 4.94, "band_gap_eV": 3.1, "gap_is_direct": false, "least_direct_gap_eV": 3.17, "density_g_per_cm3": 1.38, "volume_Å3_per_atom": 8.76, "magnetic_order": "none", "covalent_groups_of_non_metals_per_formula_unit": {"C13H14O3": 1}, "dimensions_of_bonding": 0, "is_polar": false, "nearest_neighbours_Å": {"C–H": 1.08, "C–O": 1.21, "C–C": 1.34}, "neighbours": {"C1, C2 and C12": "3 H at 1.09 Å and 1 C at 1.49 to 1.51 Å", "C3, C4 and C10": "3 C at 1.34 to 1.50 Å", "C5, C7 and C9": "1 H at 1.08 to 1.09 Å and 2 C at 1.39 to 1.40 Å (C–C–C 120 to 123°)", "C6": "2 H at 1.08 Å (117° apart) and 1 C at 1.34 Å", "C8": "2 O at 1.21 and 1.36 Å and 1 C at 1.48 Å", "C11": "2 C at 1.39 and 1.40 Å and 1 O at 1.39 Å", "C13": "1 O at 1.22 Å and 2 C at 1.49 and 1.51 Å", "H1, H2, H3, H4, H5, H6, H7, H8, H9, H10, H11, H12, H13 and H14": "1 C at 1.08 to 1.09 Å", "O1 and O2": "1 C at 1.21 to 1.22 Å", "O3": "2 C at 1.36 and 1.39 Å (116° apart)"}, "lowest_mixture_of_other_formulas": [{"formula": "C", "share_of_atoms": 0.367}, {"formula": "CH4", "space_group": "I-43m", "share_of_atoms": 0.333, "formation_energy_eV_per_atom": -0.258, "structure_is_from": "the Materials Project"}, {"formula": "H2O", "space_group": "R-3", "share_of_atoms": 0.3, "formation_energy_eV_per_atom": -1.067, "structure_is_from": "the Materials Project"}], "energy_above_that_mixture_meV_per_atom": 187}, "structure": {"cell": {"a": 7.985, "b": 8.261, "c": 8.146, "alpha": 90.83, "beta": 85.33, "gamma": 78.9}, "sites": [["C", "2i", -0.0243, 0.2588, 0.3839], ["C", "2i", 0.0423, 0.6623, 0.1535], ["C", "2i", 0.1569, 0.1758, 0.3999], ["C", "2i", 0.178, 0.7091, 0.0362], ["C", "2i", 0.1999, 0.8724, 0.0256], ["C", "2i", 0.2085, 0.0796, 0.5237], ["C", "2i", 0.2867, 0.5904, 0.9343], ["C", "2i", 0.2794, 0.2042, 0.2622], ["C", "2i", 0.3268, 0.9146, 0.9171], ["C", "2i", 0.416, 0.6281, 0.8231], ["C", "2i", 0.4338, 0.7936, 0.8178], ["C", "2i", 0.4743, 0.3284, 0.7125], ["C", "2i", 0.4753, 0.5051, 0.2857], ["H", "2i", 0.0358, 0.6071, 0.615], ["H", "2i", 0.0304, 0.535, 0.1309], ["H", "2i", 0.0669, 0.7753, 0.7335], ["H", "2i", 0.0815, 0.2572, 0.858], ["H", "2i", 0.1104, 0.772, 0.5161], ["H", "2i", 0.0747, 0.6719, 0.2805], ["H", "2i", 0.117, 0.056, 0.6216], ["H", "2i", 0.1173, 0.9685, 0.103], ["H", "2i", 0.2705, 0.4638, 0.9437], ["H", "2i", 0.3415, 0.0224, 0.5307], ["H", "2i", 0.3461, 0.3386, 0.6709], ["H", "2i", 0.3448, 0.0411, 0.9101], ["H", "2i", 0.473, 0.2776, 0.8357], ["H", "2i", 0.4344, 0.7543, 0.3719], ["O", "2i", 0.2373, 0.2586, 0.1316], ["O", "2i", 0.3505, 0.4815, 0.3723], ["O", "2i", 0.4468, 0.1555, 0.2928]], "relaxed_in": "r²SCAN+rVV10", "before_relaxation": {"source": "a measured one from the Crystallography Open Database", "space_group": "P-1", "cell": {"a": 8.462, "b": 8.481, "c": 8.493, "alpha": 89.9, "beta": 85.11, "gamma": 76.09}, "sites": [["C", "2i", 0.0006, 0.2657, 0.3768], ["C", "2i", 0.0534, 0.6979, 0.1367], ["C", "2i", 0.1716, 0.1822, 0.3883], ["C", "2i", 0.1877, 0.7315, 0.0236], ["C", "2i", 0.2157, 0.8854, 0.0094], ["C", "2i", 0.2245, 0.0782, 0.5034], ["C", "2i", 0.2879, 0.6082, 0.9288], ["C", "2i", 0.2885, 0.2142, 0.2589], ["C", "2i", 0.3392, 0.915, 0.9053], ["C", "2i", 0.4134, 0.6324, 0.8217], ["C", "2i", 0.4376, 0.7897, 0.8132], ["C", "2i", 0.4609, 0.3388, 0.7179], ["C", "2i", 0.4844, 0.5058, 0.2792], ["H", "2i", 0.01, 0.619, 0.6239], ["H", "2i", 0.0279, 0.5987, 0.1055], ["H", "2i", 0.0354, 0.7679, 0.7191], ["H", "2i", 0.0421, 0.2141, 0.8648], ["H", "2i", 0.0653, 0.7611, 0.5342], ["H", "2i", 0.0887, 0.6877, 0.2415], ["H", "2i", 0.1503, 0.0557, 0.5823], ["H", "2i", 0.1499, 0.9706, 0.0712], ["H", "2i", 0.2704, 0.5043, 0.9373], ["H", "2i", 0.3353, 0.029, 0.504], ["H", "2i", 0.3527, 0.3599, 0.6837], ["H", "2i", 0.356, 0.0192, 0.8973], ["H", "2i", 0.4605, 0.2947, 0.822], ["H", "2i", 0.4655, 0.7376, 0.3538], ["O", "2i", 0.2514, 0.2682, 0.133], ["O", "2i", 0.3613, 0.4947, 0.3566], ["O", "2i", 0.4457, 0.1705, 0.2955]]}}, "measured": ["Measured at 295 K: a = 8.462 Å, b = 8.481 Å, c = 8.493 Å, α = 89.90°, β = 85.11° and γ = 76.09° (Acta Crystallographica E, 2007; COD 2214758). The relaxed volume is 10.9% smaller. In the measured cell, the relaxed fractional coordinates put the farthest atom 0.58 Å from its measured place."], "notes_on_the_results": {"notes": ["DFT reaches this structure both by itself and after a learned potential has taken the relaxation's first steps. No distortion of lower symmetry was looked for, except any that an order of spins or orbitals brings, so the crystal may be unstable against one.", "Its volume ends 11% smaller than in the measured structure from which it began. The calculation leaves out thermal and zero-point expansion.", "The strongest bonds, judged by their lengths, form separate C₁₃H₁₄O₃ groups, and the shortest contact between those is H–H at 2.14 Å. Between atoms other than H it is C–O at 3.21 Å.", "No moments survive from a start with parallel spins.", "The band gap is indirect, from the zone-boundary point k = (0, 0, 0.5) to the zone-boundary point k = (0, 0.5, 0). The least direct gap lies at the zone-boundary point k = (0, 0.5, 0). Here k is in the reciprocal axes of the conventional cell."]}, "run_times": {"relaxation_and_ground_state": ["The learned potential PET-MAD, first guess at the structure, which DFT may not use (60 atoms): 43 s on 4 vCPUs (AMD EPYC).", "r²SCAN+rVV10 single point, 2 runs (60 atoms, 3×3×3 k-mesh, spin-polarised): 11 to 12 s each on 16 vCPUs (AMD EPYC).", "r²SCAN+rVV10 relaxation, 5 runs (60 atoms): from 13 s (18 k-points, 2 steps) to 30 s (12 k-points, 13 steps) on 16 vCPUs, summing to 1.7 min.", "r²SCAN+rVV10 single point with band energies, 2 runs (60 atoms, 3×3×3 k-mesh): 8 s (bands at 29 k-points) and 28 s (bands at 108 k-points) on 16 vCPUs.", "Together these used 45 vCPU-minutes."]}}